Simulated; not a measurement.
{"formula": "Mg4PtGa3", "space_group": "Pmm2", "property": "Bader charges", "method": {"name": "r²SCAN, with Bader's analysis of the density", "program": "our DFT code", "known_error": "In our tests on over 100 crystals, our DFT code's and VASP's mean charges of an element differed by 0.01 e in the median, and by about 0.3 e at most, in perchlorates, where our DFT code's match a calculation with all the electrons."}, "notes": ["Sites are numbered by element in the order of the structure's list, and are given only where an element's atoms differ by 0.05 e or more.", "A Bader charge is not an oxidation state: in a salt it's usually smaller, and in an alloy it also counts how the atoms share the space.", "Our own script averages the atoms' charges, and gives any maximum of the density on a bond between two like atoms of a non-metal or metalloid to those atoms.", "Electrons between the atoms, as in an electride, count as an atom's unless the density has a maximum there.", "The values leave out spin–orbit coupling."], "structure": {"cell": {"a": 3.392, "b": 4.218, "c": 10.277}, "sites": [["Mg", "1a", 0, 0, 0], ["Mg", "1b", 0, 0.5, 0.3337], ["Mg", "1c", 0.5, 0, 0.5255], ["Mg", "1d", 0.5, 0.5, 0.8254], ["Pt", "1a", 0, 0, 0.7377], ["Ga", "1b", 0, 0.5, 0.6031], ["Ga", "1c", 0.5, 0, 0.2477], ["Ga", "1d", 0.5, 0.5, 0.0998]], "relaxed_in": "r²SCAN", "starting_structure": "a calculated one from the Alexandria database"}, "values": {"mean_charges_e": {"Mg": 1.55, "Pt": -2.36, "Ga": -1.28}, "charges_of_unlike_sites_e": {"Mg1": 1.54, "Mg2": 1.52, "Mg3": 1.56, "Mg4": 1.58, "Ga1": -0.97, "Ga2": -1.46, "Ga3": -1.41}, "mean_basin_volumes_Å3": {"Mg": 6.7, "Pt": 33.8, "Ga": 28.8}}, "ground_state": {"method": "r²SCAN", "program": "our DFT code", "energy_above_hull_meV_per_atom": 72, "magnetic_order": "none"}, "run_times": {"this_property": ["Our DFT code, r²SCAN single point with Bader charges (8 atoms, 648 k-points): 46 s on 4 vCPUs (AMD EPYC)."]}}